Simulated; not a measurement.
{"formula": "MgPd2Al3", "space_group": "P6/mmm", "property": "optical response and colour of a metal", "method": {"name": "r²SCAN", "program": "dft", "known_error": "In our tests on 21 metals, its reflectance near 633 nm missed the measured one by 4 percentage points in the median, but by 19 to 28 in copper, TiN and AuAl₂, and in an earlier test by 38 in VN."}, "notes": ["The spectrum is that of independent particles, without local fields or spin–orbit coupling. The free electrons' damping isn't calculated, but taken as 0.1 eV. The transitions between bands are smeared by 0.1 eV, and their lifetimes, which would smooth peaks and dips, are left out.", "A reflectance is a flat surface's at normal incidence, and the colour is that of its mirror reflection in daylight. They and ε are means over polarisations. The film is free-standing and has that mean ε, and the sunlight is AM1.5G. The sphere is far smaller than the wavelength, and a value for a range is a mean over photon energy.", "The lowest plasmon is taken as the first energy at which ε₁ rises through zero with an ε₂ under 2, or under 5 if that zero is sharp. The strongest peak of energy loss can lie far higher. Over 8 eV ε₁ often grazes zero, so the plasmon can be many eV wide, and another zero could have counted. Its energy hasn't been tested against measurement."], "values": {"unscreened_plasma_energy_of_free_electrons_eV": 4.31, "least_unscreened_plasma_energy_over_polarisations_eV": 3.55, "polarisation_of_plasmon_and_onset": "along c", "lowest_plasmon_eV": 15.31, "interband_onset_eV": null, "reflectance_percent": {"450 nm": 60, "550 nm": 67, "633 nm": 74, "650 nm": 75}, "permittivity_at_633_nm": {"ε1": -17, "ε2": 17}, "interband_ε2": {"0.5 eV": 75, "0.75 eV": 55, "1 eV": 52, "1.25 eV": 44, "1.5 eV": 38, "2 eV": 16, "3 eV": 8.6, "5 eV": 5.2}, "plasmonic_quality_−ε1/ε2_at_633_nm": 1.0, "colour_CIELAB": {"L*": 86, "a*": 3, "b*": 7, "C*": 8}, "sunlight_absorbed_by_an_opaque_piece_percent": 31, "daylight_through_a_10_nm_film_percent": 28, "width_of_hyperbolic_range_eV": 0.0, "absorption_of_a_small_sphere_in_water_um2_per_um3": {"400 to 700 nm": 21, "700 to 1350 nm": 3.2}, "mean_interband_ε2_from_800_to_2500_nm": 51}, "structure": {"cell": {"a": 9.073, "c": 4.239}, "sites": [["Mg", "1a", 0, 0, 0], ["Mg", "2d", "1/3", "2/3", 0.5], ["Pd", "6l", 0.1815, 0.363, 0], ["Al", "3f", 0.5, 0, 0], ["Al", "6k", 0.3093, 0, 0.5]], "relaxed_in": "r²SCAN", "starting_structure": "a guess, made by putting other elements into another crystal's structure, and relaxing or resizing it with learned potentials"}, "ground_state": {"method": "r²SCAN", "program": "dft", "energy_above_hull_meV_per_atom": 55, "magnetic_order": "none"}, "notes_on_the_results": {"notes": ["The free electrons' plasma energy is 4.31 eV (3.6 across c and 5.5 along c). The plasmon is given for light polarised along c, where the crystal conducts best. With the transitions between bands, the lowest plasmon lies at 15.31 eV, where that polarisation's ε₁ rises through zero and ε₂, with the free electrons' part, is 0.76.", "For light polarised along c, the ε₂ of the transitions between bands is already over 1 at 0.3 eV, the lowest energy that is looked at, so no onset is given. A clear window, in which it stays under 1 just above the plasmon, is looked for only where the plasmon lies under 5 eV.", "At 633 nm, depending on the polarisation, it reflects 75% across c and 73% along c, a contrast of 3 points by the unrounded values.", "The absorption of a small sphere of it in water has no strong, clear peak between 0.5 and 5 eV, but rises to 96 μm² per μm³ by 5 eV. The sphere's plasmon needs ε₁ near −3.5 and a small ε₂.", "From 0.80 eV to 1.00 eV, ε₁ is negative for one polarisation and positive for another. But to count as hyperbolic it has to be larger in size than ε₂ in both, and no such range is 0.05 eV wide. Within that stretch it comes nearest at 0.90 eV, where ε is 4.6 + 57i across c and −40 + 43i along c."]}, "run_times": {"this_property": ["r²SCAN single point with independent-particle optics (18 atoms, 250 k-points, 205 bands, k·p interpolation between the k-points): 2.5 min on 4 vCPUs (Intel Xeon)."]}}